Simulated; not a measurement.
{"formula": "Cu3Fe2(SeO3)6", "space_group": "P2_1/c", "property": "magnetic ground state among collinear orders", "method": {"name": "r²SCAN+U (U = 2.5 eV on Fe)", "program": "dft", "known_error": "On oxides and halides with a U in our tests, it told rightly whether a magnet has a net moment or is an antiferromagnet in 158 of 184, missed measured ordered moments by 0.3 μB on average, and gave an order to 10 of 11 that really have none. Its competing phases and elements may have used any of our builds. Put on one zero, their energies agreed within 0.13 meV per atom in nine of ten, but about one magnetic run in fifty ended in another state."}, "notes": ["The moments are spins alone, and a site's is that within a sphere whose radius is about 0.4 of its atom's shortest bond.", "A label such as Cu1 counts that element's sites, in the structure's order."], "caution": "Some of these results are doubtful; see the notes after them.", "structure": {"cell": {"a": 12.459, "b": 8.23, "c": 7.653, "beta": 96}, "sites": [["Cu", "2a", 0, 0, 0], ["Cu", "4e", 0.1195, 0.1279, 0.3637], ["Fe", "4e", 0.3239, 0.5065, 0.1314], ["Se", "4e", 0.1048, 0.6894, 0.1869], ["Se", "4e", 0.284, 0.0978, 0.0525], ["Se", "4e", 0.4562, 0.6993, 0.8586], ["O", "4e", -0.0029, 0.7321, 0.5452], ["O", "4e", 0.0165, 0.5389, 0.2477], ["O", "4e", 0.1773, 0.0341, 0.1553], ["O", "4e", 0.1719, 0.5942, 0.0367], ["O", "4e", 0.2473, 0.0131, 0.8541], ["O", "4e", 0.2475, 0.1997, 0.5076], ["O", "4e", 0.3689, 0.7342, 0.1872], ["O", "4e", 0.3886, 0.5281, 0.9091], ["O", "4e", 0.4449, 0.1145, 0.7533]], "relaxed_in": "r²SCAN+U (U = 2.5 eV on Fe)", "starting_structure": "a measured one from the Crystallography Open Database"}, "values": {"magnetic_order": "antiferromagnetic", "kind_of_order_is_decided_in_this_method": true, "net_moment_μB_per_formula_unit": 0.0, "site_moments_μB": {"Cu1": [0.67, -0.67], "Cu2": [0.65, -0.65], "Fe": [3.98, -3.98], "O2": [0.13, -0.13], "O3": [0.05, -0.05], "O4": [0.04, -0.04], "O5": [0.04, -0.04], "O7": [0.08, -0.08], "O8": [0.1, -0.1], "O9": [0.11, -0.11]}, "list_of_orders": [{"order": "the ground state's order (spins opposed in none of the Cu1–Cu2 pairs at 3.21 Å, all of the Cu2–Fe pairs at 3.27 Å, all of the Cu1–Cu2 pairs at 3.61 Å and none of the Fe–Fe pairs at 5.01 Å)", "energy_meV_per_magnetic_atom": -29}, {"order": "spins opposed in none of the Cu1–Cu2 pairs at 3.21 Å, all of the Cu2–Fe pairs at 3.27 Å, all of the Cu1–Cu2 pairs at 3.61 Å and all of the Fe–Fe pairs at 5.01 Å", "energy_meV_per_magnetic_atom": -28}, {"order": "spins opposed in 1/4 of the Cu1–Cu2 pairs at 3.21 Å, all of the Cu2–Fe pairs at 3.27 Å, 3/4 of the Cu1–Cu2 pairs at 3.61 Å and half of the Fe–Fe pairs at 5.01 Å", "energy_meV_per_magnetic_atom": -21}, {"order": "spins opposed in all of the Cu1–Cu2 pairs at 3.21 Å, all of the Cu2–Fe pairs at 3.27 Å, none of the Cu1–Cu2 pairs at 3.61 Å and none of the Fe–Fe pairs at 5.01 Å", "energy_meV_per_magnetic_atom": -15.9}, {"order": "Cu opposed to Fe (spins opposed in none of the Cu1–Cu2 pairs at 3.21 Å, all of the Cu2–Fe pairs at 3.27 Å, none of the Cu1–Cu2 pairs at 3.61 Å and none of the Fe–Fe pairs at 5.01 Å)", "energy_meV_per_magnetic_atom": -11.6}, {"order": "parallel spins", "energy_meV_per_magnetic_atom": 0}]}, "ground_state": {"method": "r²SCAN+U", "program": "dft", "energy_above_hull_meV_per_atom": 0}, "notes_on_the_results": {"notes": ["By their coarse meshes of k-points, the list's energies can be several meV off.", "Spins are parallel out to 3.19 Å, and opposed in all of the Cu2–Fe pairs at 3.29 Å and in all of the Cu1–Cu2 pairs at 3.61 Å.", "This is the lowest state found from 33 collinear starts. The list's distances and energies, per Cu or Fe atom, are from rougher runs with fewer k-points, on the structure relaxed from parallel spins. With the two compared states relaxed and with the full k-points, this state lies 31 meV per Cu or Fe atom below parallel spins. The list leaves out further states, from −20 up.", "The crystal has moments on Cu, which has no U, and in our tests on such compounds the gap in r²SCAN+U was typically a third of HSE06's."]}}